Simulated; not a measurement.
{"formula": "Ta3Ni2Si", "space_group": "Fd-3m", "property": "a calculation that gave no result", "of": {"calculation": "the Boltzmann equation for a metal", "settings": {"spin-orbit": true, "functional": "PBEsol"}}, "method": {"name": "An attempt at harmonic phonons and their coupling to the electrons by linear response in PBEsol, with spin–orbit coupling, and then at the Boltzmann equation", "program": "dft"}, "structure": {"origin_choice": 2, "cell": {"a": 11.115}, "sites": [["Ta", "48f", 0.4222, 0.125, 0.125], ["Ni", "32e", 0.2074, 0.2074, 0.2074], ["Si", "16c", 0, 0, 0]], "relaxed_in": "r²SCAN", "starting_structure": "a calculated one from the Materials Project"}, "ground_state": {"method": "r²SCAN", "program": "dft", "energy_above_hull_meV_per_atom": 84, "magnetic_order": "none"}, "notes_on_the_results": {"notes": ["No value is given. The calculation needed more memory than a run is given here. For the linear response, the crystal was first relaxed again in PBEsol, where its volume is 1.3% smaller. The second relaxation has no spin–orbit coupling."]}, "run_times": {"this_calculation": ["PBEsol single point, 2 runs (24 atoms): 10 s (3×3×3 k-mesh) and 21 s (7×7×7 k-mesh) on 4 vCPUs (Intel Xeon).", "PBEsol relaxation (24 atoms, 5×5×5 k-mesh, 6 steps): 19 s on 4 vCPUs (Intel Xeon 6975P-C).", "PBEsol+SOC DFPT electron–phonon coupling with its ground state, Boltzmann resistivity and Eliashberg equations, out of memory (24 atoms, 108 k-points, 4-point q-mesh): 7.1 h on 60 vCPUs (AMD EPYC).", "Together these used 427 vCPU-hours."]}}